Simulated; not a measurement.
{"formula": "Ba2InGa", "space_group": "Amm2", "property": "Bader charges", "method": {"name": "r²SCAN, with Bader's analysis of the density", "program": "our DFT code", "known_error": "In our tests on over 100 crystals, our DFT code's and VASP's mean charges of an element differed by 0.01 e in the median, and by about 0.3 e at most, in perchlorates, where our DFT code's match a calculation with all the electrons."}, "notes": ["Sites are numbered by element in the order of the structure's list, and are given only where an element's atoms differ by 0.05 e or more.", "A Bader charge is not an oxidation state: in a salt it's usually smaller, and in an alloy it also counts how the atoms share the space.", "Our own script averages the atoms' charges, and gives any maximum of the density on a bond between two like atoms of a non-metal or metalloid to those atoms.", "Electrons between the atoms, as in an electride, count as an atom's unless the density has a maximum there."], "structure": {"cell": {"a": 7.941, "b": 5.289, "c": 14.359}, "sites": [["Ba", "2a", 0, 0, 0], ["Ba", "2a", 0, 0, 0.2859], ["Ba", "2b", 0.5, 0, 0.1341], ["Ba", "2b", 0.5, 0, 0.4288], ["In", "4c", 0.317, 0, 0.7925], ["Ga", "4c", 0.1625, 0, 0.6231]], "relaxed_in": "r²SCAN", "starting_structure": "a calculated one from the Alexandria database"}, "values": {"mean_charges_e": {"Ba": 1.09, "In": -1.1, "Ga": -1.08}, "charges_of_unlike_sites_e": {"Ba1": 1.07, "Ba2": 1.13, "Ba3": 1.11, "Ba4": 1.05}, "mean_basin_volumes_Å3": {"Ba": 34.1, "In": 43.9, "Ga": 38.6}}, "ground_state": {"method": "r²SCAN", "program": "our DFT code", "energy_above_hull_meV_per_atom": 72, "magnetic_order": "none"}, "run_times": {"this_property": ["Our DFT code, r²SCAN single point with Bader charges (8 atoms, 320 k-points): 54 s on 4 vCPUs (AMD EPYC)."]}}